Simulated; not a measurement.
{"formula": "Tl3Al2(PO4)3", "space_group": "Pnma", "property": "refractive index and optical absorption", "method": {"name": "r²SCAN by independent particles, moved to HSE06's gap, without excitons, local fields, phonons or spin–orbit coupling", "program": "dft", "known_error": "In our tests on 54 crystals with direct gaps over 1.2 eV, it missed the refractive index measured below the gap by 3% on average, while Abbe numbers were about a quarter too high, and absorption near the edge was often only half the measured."}, "notes": ["If p, d or f levels of Tl form a band edge, spin–orbit coupling mixes them, which can brighten a weak or forbidden transition, though not one that parity forbids, and can shrink the spread between polarisations.", "The onsets share the error of HSE06's gap. In our tests on 56 compounds of Tl, Pb or Bi, HSE06 without spin–orbit coupling missed the measured gap by 0.5 eV on average, and was usually too wide.", "Coordinates of k are in the reciprocal axes of the conventional cell.", "The remaining notes are on the crystal's structure and ground state.", "A measured crystal that otherwise matches it is reported with a distortion to a lower symmetry, which the calculated one lacks.", "The gap in r²SCAN is typically 20 to 30% too narrow, by our tests.", "With spin–orbit coupling a gap in r²SCAN is usually too narrow, so it needn't be nearer the real one than the gap without."], "caution": "Some of these results are doubtful; see the notes after them.", "values": {"refractive_index_at_long_wavelengths": 1.83, "electronic_permittivity": 3.35, "refractive_index_at_589_nm": 1.87, "refractive_index_at_589_nm_by_polarisation": {"along a": 1.89, "along b": 1.83, "along c": 1.87}, "birefringence_at_long_wavelengths": 0.047, "birefringence_at_589_nm": 0.059, "abbe_number": 31, "onset_of_direct_absorption_at_1_per_μm_eV": 4.92, "onset_above_band_gap_eV": 0.25, "onset_of_direct_absorption_at_10_per_μm_eV": 5.4, "direct_absorption_at_589_nm_per_μm": 0, "efficiency_of_an_ideal_solar_cell_0.5_μm_thick_by_direct_absorption_percent": 0.0}, "structure": {"cell": {"a": 6.124, "b": 17.843, "c": 10.421}, "sites": [["Tl", "4c", 0.2237, 0.25, 0.1427], ["Tl", "8d", 0.2319, 0.1417, 0.8415], ["Al", "8d", 0.239, 0.5827, 0.917], ["P", "4c", 0.2322, 0.25, 0.5048], ["P", "8d", 0.2485, 0.54, 0.6269], ["O", "4c", 0.0217, 0.25, 0.5837], ["O", "4c", 0.4395, 0.25, 0.5869], ["O", "8d", 0.0416, 0.5739, 0.57], ["O", "8d", 0.0685, 0.096, 0.0934], ["O", "8d", 0.2027, 0.5377, 0.0697], ["O", "8d", 0.2329, 0.5285, 0.7723], ["O", "8d", 0.2349, 0.1823, 0.4109]], "relaxed_in": "r²SCAN", "starting_structure": "a measured one from the Crystallography Open Database"}, "ground_state": {"method": "r²SCAN", "program": "dft", "energy_above_hull_meV_per_atom": 0, "magnetic_order": "none"}, "notes_on_the_results": {"notes": ["Every transition is moved up by 0.74 eV, which makes the least direct gap 4.67 eV, as in HSE06. That is also its band gap.", "The transition across r²SCAN's least direct gap, at a point near k = (0.32, 0.04, 0), is forbidden or nearly so: its Kane energy 2|p|²/m is under 0.01 eV. The first transition at that point whose mean Kane energy is 1 eV or more lies 0.78 eV higher.", "Some polarisation reaches 1 per μm at 4.90 eV, and at 5.03 eV all of them do, a spread of 0.13 eV. By axis, it is first reached at 4.90 eV along a, 5.03 eV along b and 5.03 eV along c.", "Up to 12 eV, the mean ε₂, smoothed by 0.1 eV, has peaks of 3.4 at 5.7 eV, 3.3 at 6.7 eV and 3.0 at 7.9 eV.", "Spin–orbit coupling, which is left out, narrows the least direct gap by 0.20 eV, and may move the onsets by as much.", "The remaining notes are on the crystal's structure and ground state.", "The crystal's relaxation began in space group Pna2_1 with 80 atoms in the primitive cell, and ended within 0.03 Å of the higher symmetry of space group Pnma.", "The ground state's band edges weren't searched for again with spin–orbit coupling, so its gap with that may be too wide."]}, "run_times": {"this_property": ["HSE06 single point with band energies (80 atoms, 4 k-points, bands at 9 k-points): 2.5 min on 32 vCPUs (Intel Xeon).", "r²SCAN single point with independent-particle optics (80 atoms, 16 k-points, 8-point k-mesh for the optics, 505 bands, k·p interpolation between the k-points): 2.4 min on 16 vCPUs (Intel Xeon).", "r²SCAN single point with independent-particle optics (80 atoms, 16 k-points, 1 k-point for the optics, 137 empty bands): 1.9 min on 16 vCPUs (Intel Xeon).", "Together these used 2.5 vCPU-hours."]}}